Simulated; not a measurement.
{"formula": "HfVAl", "space_group": "Imma", "property": "altermagnetism and spin splitting", "method": {"name": "r²SCAN", "program": "dft", "known_error": "Its classing of a given order agreed with a second analysis for all 137 antiferromagnets in our tests, so it is as sure as the calculated order and structure."}, "notes": ["The values leave out spin–orbit coupling.", "The remaining notes are on the crystal's structure and ground state.", "r²SCAN can give a metal moments that are too large, or that the real one lacks, and can choose the wrong order.", "r²SCAN's large moments on V made several metals' volumes over 5% too large in our tests."], "values": {"is_altermagnet": false, "largest_spin_moment_within_a_sphere_μB": 1.72, "best_other_order_less_best_altermagnet_meV_per_magnetic_atom": -70}, "structure": {"cell": {"a": 5.237, "b": 5.282, "c": 7.549}, "sites": [["Hf", "4e", 0, 0.25, 0.6154], ["V", "4c", 0.25, 0.25, 0.25], ["Al", "4a", 0, 0, 0]], "relaxed_in": "r²SCAN", "starting_structure": "a calculated one from the Alexandria database"}, "ground_state": {"method": "r²SCAN", "program": "dft", "energy_above_hull_meV_per_atom": 16, "magnetic_order": "antiferromagnetic"}, "notes_on_the_results": {"notes": ["In the calculated order, spins are opposed in all of the V–V pairs at 2.62 Å. The real crystal's pattern can be another.", "It isn't an altermagnet, since a translation takes one spin's atoms to the other's, which makes the two spins' bands the same at every k-point. Of the orders that were searched, the best altermagnet lies 70 meV per V higher. That compares the best order of each sort on the structure and k-points of the search's rougher runs, and so leaves out what each gains by relaxing."]}}